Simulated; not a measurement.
{"formula": "AgInGeS4", "space_group": "I-4", "property": "band gap under pressure", "method": {"name": "r²SCAN+rVV10, from cells of slightly less and more volume with the shape and atoms relaxed, at 0 K", "program": "dft", "known_error": "In our tests of r²SCAN on nine mostly stiff crystals without moments, the gap's dE/d ln V was on average 1.0 eV from the measured one and its dE/dP 7 meV per GPa, though a soft crystal's error per GPa can be many times that."}, "notes": ["The remaining notes are on the crystal's structure and ground state.", "r²SCAN+rVV10 puts Cu's and Ag's filled d levels too high, so such a compound's gap is typically 0.6 to 1.1 eV too narrow, and can close."], "caution": "Some of these results are doubtful; see the notes after them.", "values": {"gap_slope_with_pressure_meV_per_GPa": 69.7, "gap_slope_with_log_volume_eV": -2.51, "least_direct_gap_slope_with_log_volume_eV": -0.11, "hydrostatic_bulk_modulus_GPa": 36.0}, "structure": {"cell": {"a": 5.84, "c": 9.918}, "sites": [["Ag", "2a", 0, 0, 0], ["In", "2b", 0, 0, 0.5], ["Ge", "2c", 0, 0.5, 0.25], ["S", "8g", 0.232, 0.2601, 0.3579]], "relaxed_in": "r²SCAN+rVV10", "starting_structure": "a calculated one from the Alexandria database"}, "ground_state": {"method": "r²SCAN+rVV10", "program": "dft", "energy_above_hull_meV_per_atom": 4, "band_gap_eV": 2.03, "magnetic_order": "none"}, "notes_on_the_results": {"notes": ["With 2% less and more volume (steps of 0.02 in ln V), and the shape and atoms relaxed, the pressure changes by +0.74 and −0.70 GPa, which is a bulk modulus of 36.0 GPa. Each 1% of volume changes a by 0.45% and c by 0.09%.", "The r²SCAN+rVV10 gap changes by +48 meV when squeezed and by −53 meV when stretched, so dE/d ln V is −2.51 eV and dE/dP is 69.7 meV per GPa.", "The least direct gap changes by −1 meV when squeezed and by −6 meV when stretched, so its dE/d ln V is −0.11 eV and its dE/dP is 3.2 meV per GPa. The two sides differ, so that slope is rough.", "A slope of under 1 eV in the volume is within the method's error, so even its sign is unsure."]}, "run_times": {"this_property": ["r²SCAN+rVV10 relaxation in a fixed cell, 7 runs (7 atoms, 245 k-points): from 9 s (2 steps) to 13 s (3 steps) on 16 vCPUs (AMD EPYC), summing to 75 s.", "r²SCAN+rVV10 single point with band energies, 3 runs (7 atoms, 4×4×4 k-mesh, bands at 45 k-points): 11 to 13 s each on 4 vCPUs (AMD EPYC), summing to 37 s.", "Together these used 22 vCPU-minutes."]}}